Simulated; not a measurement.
{"what": "Modifying a surface, as before an etch: added O, on Si₀.₅Ge₀.₅(100)-(2×1), with one H on each dimer atom", "coverage": "8 O atoms in the cell, which is 6.5 per nm², or 1 for each (1×1) cell of the unreconstructed face", "series": "The coverage changes, through 1, 2, 4, 8, 16 and 24 in the cell.", "method": "Plane-wave PAW DFT in our DFT code, with a smooth cutoff centred on 570 eV, a Γ-centred 3×3 mesh, a dipole correction, and Gaussian smearing of 0.02 eV, extrapolated to zero. Slabs and gases were relaxed in r²SCAN+rVV10. RPBE, rev-vdW-DF2 and HSE06 are single points on the r²SCAN+rVV10 structures and lattice, and of those only rev-vdW-DF2 has dispersion. The cell keeps the untreated lattice, so a modified layer can be strained. Energies have no zero-point, thermal or spin–orbit terms, and none is a barrier. Each slab's energy had a search for lower electronic states, spin-polarised ones included (a lighter one in HSE06). Each gas is the lowest of a few shapes, in each functional's own lowest spin, which needn't be the measured ground state.", "starting_surface": "Ge₂₈H₂₄Si₂₈, over 122.5 Å². The slab was cut from the bulk crystal, with 7 atomic layers and an H-capped back. The lowest 2 layers and their H are held. The alloy is one random arrangement, with each layer half Ge and every dimer Si–Ge, whereas Ge gathers at a real face.", "search": "Basin hopping with short anneals, on the learned potentials PET-MAD-XS and PET-MAD-S (1.6), which have no spin, tried 5,701 structures, with the added atoms on the surface, in its bonds and beneath it. From the lowest, 200 more were tried on another learned potential. The lowest structures at a neighbouring coverage (after a further search) were also tried here, first on a learned potential. The structure shown was missed by this coverage's own search, and found by a further search from a neighbouring coverage's lowest. The surface's own atoms could move, but none was added or lost. A structure didn't count if a molecule had come off, if two like added atoms had bonded, if one lay among the held atoms, or if it stood over 6 Å above the starting top. In a rebuilt layer Si and Ge could change places, so its mean, and its step from a plain overlayer, can include that gain. DFT calculated 24 of them and relaxed 9, with PET-MAD-S choosing the optimiser's steps. The lowest in this cell needn't be the real surface's form, nor one that it can reach.", "known_errors": "This kind's check against measurements passed for structures, and missed for energies and levels. In r²SCAN+rVV10, 25 bond lengths of adatoms on metals, Si and Ge were off by a mean 1.3% (0.03 Å), and the commonest site was right in all 30 layers, though for I on Ni(100) the lowest structure was a rebuilt one, and not the measured overlayer. It overbound H, O, Cl and I on metals by a mean 12% of the bond to the free atom (0.41 eV in 14 cases, against a mark of 8%), and by 28% in the four with a halogen. On those 14, rev-vdW-DF2 erred by 12% and RPBE by 5%. They take the lowest calculated coverage, which can be below the measured one. In r²SCAN+rVV10, eight changes of a work function, ionisation energy or electron affinity were off by a mean 38% (0.51 eV, against a mark of 25%), and 11 of 12 measured signs were right. The largest error was 87% (2.6 eV), for O on diamond, where the search found a rebuilt layer that the real surface needn't have. No binding energy was checked on a semiconductor. Against nine measured enthalpies of reactions among main-group gases, the bare electronic energies were off by a mean 2% (0.16 eV) in r²SCAN+rVV10, 8% in RPBE, 5% in rev-vdW-DF2 and 2% in HSE06. Against four of tungsten's fluorides, which also lack spin–orbit coupling, r²SCAN+rVV10 overbound by a mean 7% (0.9 eV). Removal energies haven't been checked against measurements, and aren't etch rates. They can jump by several eV between coverages, with how well the hole heals. Of about 1,600 whose remaining atoms another calculation also reached, a fifth were over 10% lower with the rest in its lowest known form. RPBE's removal energies can be far below the others'. In one test each on Si, TiN and HfO₂, relaxing the slabs in RPBE at its own volume raised them by 1, 5 and 19% (up to 0.65 eV), which closed under a fifth of that difference. A second search, twice as hard and from another seed, ended over 0.05 eV a cell above or below the first in 3 of 78 plain overlayers, and in 33 of 76 rebuilt layers. Those 33 differed by a median 3% of the mean reaction energy (0.04 eV), and four by over 10%. On the same structures and one k-point, VASP differed from our DFT code by a mean 0.7% in both 173 reaction energies (0.01 eV) and 100 removal energies (0.03 eV). Lower structures can still have been missed. A rebuilt layer's shift of levels depends on the structure that its search ended in, which all the methods share. In 76 such layers a second search moved it by a mean 22% (0.24 eV) in r²SCAN+rVV10, and by up to 2 eV, with a change of sign. It moved 78 plain overlayers' shifts by a mean 4%, and seven of those by 0.05 to 0.5 eV.", "lowest_structure_in_r²SCAN+rVV10": "Back bonds broken in the cell: 13. Added atoms that lie beneath a neighbour: 4. Atoms other than H, N, O, S and halogens that lie over 1.2 Å from the starting places that they best match: 2 Ge (up to 4.1 Å) and 2 Si (up to 2.9 Å; 2 lifted by over 1.5 Å, and at most 2.4). New bonds among the surface's own atoms: 3 Ge–Si and 2 Ge–Ge.", "reaction_energies_eV (negative is downhill)": [{"reaction": "1/2 O₂(g) → O(surface)", "mean_from_the_starting_surface": {"r²SCAN+rVV10": -3.95, "RPBE": -3.37, "rev-vdW-DF2": -3.79, "HSE06": -3.76}, "methods_on_its_sign": "they agree", "mean_from_4_to_8_in_the_cell": {"r²SCAN+rVV10": -4.04, "RPBE": -3.56, "rev-vdW-DF2": -3.92, "HSE06": -3.87}}, {"reaction": "O(g) → O(surface)", "mean_from_the_starting_surface": {"r²SCAN+rVV10": -6.78, "RPBE": -6.26, "rev-vdW-DF2": -6.87, "HSE06": -6.47}, "methods_on_its_sign": "they agree"}, {"reaction": "H₂O(g) → O(surface) + H₂(g)", "mean_from_the_starting_surface": {"r²SCAN+rVV10": -1.46, "RPBE": -1.0, "rev-vdW-DF2": -1.36, "HSE06": -1.14}, "methods_on_its_sign": "they agree"}], "taking_off_an_atom": {"about": "The energy to take one atom of the surface into the gas, alone or with ligands from within 5 Å. PET-MAD-S ranked up to 12 unlike atoms that have enough within that reach, mostly with only their own and the nearest others, and DFT relaxed what the easiest of those left behind. That had no further search, so each value is an upper bound on its reaction's energy in this cell. A lone atom was taken from a modified site. Bonds and moves are net changes, since a like atom can drop into the hole. Only these products were tried.", "from_this_surface": [{"leaves_as": "SiH₂(g)", "its_unpaired_electrons_in_r²SCAN+rVV10": 0, "energy_eV": {"r²SCAN+rVV10": 4.82, "RPBE": 3.91, "rev-vdW-DF2": 4.31, "HSE06": 4.56}, "methods_on_the_sign": "they agree", "bonds_cut": {"Ge–Si": 1, "Si–O": 1}, "net_bonds_gained_by_the_rest": {"Ge–O": 1}, "its_ligands": "It had 2 of its 2 ligands already.", "atoms_tried": 7, "largest_move_of_the_rest_Å": 1.63}, {"leaves_as": "Ge(g)", "its_unpaired_electrons_in_r²SCAN+rVV10": 2, "energy_eV": {"r²SCAN+rVV10": 5.88, "RPBE": 5.11, "rev-vdW-DF2": 5.42, "HSE06": 5.7}, "methods_on_the_sign": "they agree", "bonds_cut": {"Ge–Si": 1, "Ge–Ge": 2, "Ge–O": 1}, "net_bonds_gained_by_the_rest": {"Ge–Si": 1, "Ge–O": 1}, "atoms_tried": 1, "largest_move_of_the_rest_Å": 1.79}, {"leaves_as": "SiO(g)", "its_unpaired_electrons_in_r²SCAN+rVV10": 0, "energy_eV": {"r²SCAN+rVV10": 5.34, "RPBE": 3.9, "rev-vdW-DF2": 4.49, "HSE06": 4.96}, "methods_on_the_sign": "they agree", "bonds_cut": {"Si–Si": 1, "Ge–Si": 1, "Si–H": 1, "Si–O": 1}, "net_bonds_gained_by_the_rest": {"Si–H": 1, "Si–O": 1}, "its_ligands": "It had 1 of its 1 ligand already.", "atoms_tried": 8, "largest_move_of_the_rest_Å": 1.9, "with_the_rest_in_its_lowest_known_form": {"about": "Another calculation reached a lower structure of the remaining atoms, by taking SiO off the surface with added O (8 in the cell), in another structure of that surface. Getting there from this one may take several hops, which weren't calculated.", "energy_eV": {"r²SCAN+rVV10": 5.04, "RPBE": 4.56, "rev-vdW-DF2": 4.69, "HSE06": 4.84}}}, {"leaves_as": "GeO(g)", "its_unpaired_electrons_in_r²SCAN+rVV10": 0, "energy_eV": {"r²SCAN+rVV10": 5.39, "RPBE": 4.0, "rev-vdW-DF2": 4.67, "HSE06": 5.14}, "methods_on_the_sign": "they agree", "bonds_cut": {"Ge–Ge": 2, "Ge–Si": 1, "Ge–H": 1, "Si–O": 2}, "net_bonds_gained_by_the_rest": {"Si–Si": 1, "Si–H": 1}, "its_ligands": "It had none of its 1 ligand, and took 1 from other atoms.", "atoms_tried": 5, "largest_move_of_the_rest_Å": 4.32}], "from_the_starting_surface": [{"leaves_as": "SiH(g)", "its_unpaired_electrons_in_r²SCAN+rVV10": 1, "energy_eV": {"r²SCAN+rVV10": 6.18, "RPBE": 5.19, "rev-vdW-DF2": 5.57, "HSE06": 5.98}, "methods_on_the_sign": "they agree", "bonds_cut": {"Ge–Si": 2, "Si–Si": 1, "Si–H": 1, "Ge–H": 1}, "net_bonds_gained_by_the_rest": {"Si–H": 1}, "its_ligands": "It had 1 of its 1 ligand, but by the net change it left 1 of those behind, and took 1 from other atoms.", "atoms_tried": 10, "largest_move_of_the_rest_Å": 1.93}, {"leaves_as": "GeH(g)", "its_unpaired_electrons_in_r²SCAN+rVV10": 1, "energy_eV": {"r²SCAN+rVV10": 5.93, "RPBE": 4.78, "rev-vdW-DF2": 5.34, "HSE06": 5.79}, "methods_on_the_sign": "they agree", "bonds_cut": {"Ge–Ge": 2, "Ge–Si": 1}, "its_ligands": "It had 1 of its 1 ligand already.", "atoms_tried": 10, "largest_move_of_the_rest_Å": 1.14, "with_the_rest_in_its_lowest_known_form": {"about": "Another calculation reached a lower structure of the remaining atoms, from another starting surface on the same held atoms. Getting there from this one may take several hops, which weren't calculated.", "energy_eV": {"r²SCAN+rVV10": 5.74, "RPBE": 4.57, "rev-vdW-DF2": 5.11, "HSE06": 5.59}}}]}, "the_modified_layer": {"about": "All in r²SCAN+rVV10, as means over each group. For the surface's own atoms, two numbers are the values before and after the modification. Bonds are judged by distance. A back bond joins two of the starting surface's atoms, other than H and terminal groups, and counts as broken once it's 25% longer or another atom has gone into it. ICOHP (more negative for a stronger covalent bond, and not a bond energy) and the bond order ICOBI come from our DFT code's own, still provisional projection, and compare only between bonds of the same elements. Bader's charges are left out where their basins are in doubt. Löwdin's depend on the projection, and show only trends.", "added_atoms": [{"atoms": "4 O, bonded to 2 Si, with at least one of those over 0.6 Å above it", "height_over_those_Å": 0.21, "Bader_charge_e": -1.69, "Löwdin_charge_e": -0.81, "O–Si": {"length_Å": 1.631, "ICOHP_eV": -8.49, "ICOBI": 0.76}}, {"atoms": "3 O, bonded to 2 Si", "height_over_those_Å": 0.28, "Bader_charge_e": -1.69, "Löwdin_charge_e": -0.79, "O–Si": {"length_Å": 1.653, "range_Å": [1.63, 1.68], "ICOHP_eV": -8.24, "ICOBI": 0.76}}, {"atoms": "1 O, bonded to 1 Ge and 1 Si", "height_over_those_Å": 0.65, "Bader_charge_e": -1.5, "Löwdin_charge_e": -0.78, "O–Si": {"length_Å": 1.618, "ICOHP_eV": -9.12, "ICOBI": 0.85}, "O–Ge": {"length_Å": 1.824, "ICOHP_eV": -6.54, "ICOBI": 0.73}}], "lowest_and_highest_added_atom_over_the_starting_top_Å": [-2.91, 0.15], "mean_distance_to_the_nearest_like_added_atom_Å": {"O": 2.61}, "the_surface's_atoms": [{"atoms": "1 Ge, bonded to 1 O of the added atoms", "rise_Å": 0.0, "Bader_charge_e": [0.14, 0.52], "change_of_Löwdin_charge_e": 0.42, "back_bonds_an_atom": {"before": 3.0, "kept": 2.0, "broken": 1.0, "new": {"Ge": 1.0}}, "kept_back_bonds": {"to": "Ge, Si", "length_Å": [2.421, 2.415], "ICOHP_eV": [-5.27, -5.39], "ICOBI": [0.916, 0.878]}}, {"atoms": "3 Si, bonded to 1 O of the added atoms", "rise_Å": -0.03, "Bader_charge_e": [0.65, 1.5], "change_of_Löwdin_charge_e": 0.55, "back_bonds_an_atom": {"before": 3.3, "kept": 2.3, "broken": 1.0}, "kept_back_bonds": {"to": "Ge, Si", "length_Å": [2.388, 2.376], "ICOHP_eV": [-5.44, -5.53], "ICOBI": [0.922, 0.885]}}, {"atoms": "1 lifted Si, bonded to 1 O of the added atoms", "rise_Å": 2.4, "Bader_charge_e": [0.85, 2.4], "change_of_Löwdin_charge_e": 0.68, "back_bonds_an_atom": {"before": 3.0, "kept": 0.0, "broken": 3.0, "new": {"Ge": 1.0}}}, {"atoms": "1 Si, bonded to 2 O of the added atoms", "rise_Å": 0.09, "Bader_charge_e": [0.26, 1.97], "change_of_Löwdin_charge_e": 1.05, "back_bonds_an_atom": {"before": 4.0, "kept": 2.0, "broken": 2.0}, "kept_back_bonds": {"to": "Ge", "length_Å": [2.395, 2.397], "ICOHP_eV": [-5.36, -5.52], "ICOBI": [0.906, 0.829]}}, {"atoms": "2 Si, bonded to 3 O of the added atoms", "rise_Å": 0.75, "Bader_charge_e": [0.42, 2.82], "change_of_Löwdin_charge_e": 1.43, "back_bonds_an_atom": {"before": 3.5, "kept": 0.5, "broken": 3.0}, "kept_back_bonds": {"to": "Si", "length_Å": [2.355, 2.314], "ICOHP_eV": [-5.29, -5.82], "ICOBI": [0.917, 0.825]}}, {"atoms": "1 lifted Si, bonded to 3 O of the added atoms", "rise_Å": 1.52, "Bader_charge_e": [0.09, 2.65], "change_of_Löwdin_charge_e": 1.47, "back_bonds_an_atom": {"before": 4.0, "kept": 1.0, "broken": 3.0}, "kept_back_bonds": {"to": "Ge", "length_Å": [2.407, 2.367], "ICOHP_eV": [-5.27, -5.79], "ICOBI": [0.92, 0.813]}}], "broken_back_bonds_in_the_cell": 13}, "levels_eV": {"about": "The edges are the highest filled and lowest empty levels on the mesh, from the vacuum over the top face. The whole slab's are often states of its untreated back, so the upper half's take only levels with a third or more of their weight above about the starting slab's middle, and can jump by 1 eV or more as a level crosses that share. They are a thin slab's, which may be surface states, and aren't the bulk's ionisation energy or electron affinity.", "edges": {"r²SCAN+rVV10": {"before": {"whole_slab": [-5.04, -3.58], "upper_half": [-5.04, -3.58]}, "after": {"whole_slab": [-5.06, -3.62], "upper_half": [-5.06, -3.62]}}, "HSE06": {"before": {"whole_slab": [-5.24, -3.4], "upper_half": [-5.24, -3.4]}, "after": {"whole_slab": [-5.28, -3.42], "upper_half": [-5.28, -3.42]}}}, "rise_of_the_vacuum_level_over_the_held_atoms'_potential": {"r²SCAN+rVV10": 0.15, "RPBE": 0.13, "rev-vdW-DF2": 0.14, "HSE06": 0.19}}, "other_structures": {"others_that_r²SCAN+rVV10_relaxed_to_within_0.01_to_0.2_eV_a_cell": 1, "some_with_other_sites_or_bonds (which needn't be the next lowest)": [{"r²SCAN+rVV10_energy_above_this_one_eV_a_cell": 0.8, "added_atoms": "4 O bonded to 2 Si; 3 O bonded to 2 Si, with at least one of those over 0.6 Å above it; 1 O bonded to 1 Ge and 1 Si. Broken bonds of the surface's own: 8."}]}, "structure": {"about": "Relaxed in r²SCAN+rVV10, in Cartesian Å, and without its 40 deepest atoms.", "cell": [[11.067, 0.0, 0.0], [0.0, 11.067, 0.0], [0.0, 0.0, 30.0]], "added": ["O 7.10 7.50 12.76", "O 1.82 9.01 12.30", "O 9.37 6.66 11.67", "O 1.48 0.50 11.55", "O 10.57 9.98 11.18", "O 8.28 8.83 10.76", "O 3.68 1.55 10.75", "O 1.24 2.35 9.70"], "others": ["H 5.34 7.55 14.57", "H 6.47 5.45 14.15", "Si 5.90 6.66 13.52", "H 0.27 10.54 13.51", "H 3.03 5.31 12.96", "H 5.05 0.23 12.48", "H 0.17 5.13 12.41", "H 9.16 2.01 12.24", "Si 0.78 10.24 12.17", "H 7.44 3.79 12.13", "Ge 4.07 6.05 12.09", "Si 7.93 7.36 11.37", "Ge 8.26 2.80 11.29", "Si 10.63 5.70 11.18", "Ge 2.82 8.04 11.12", "Si 4.90 0.42 11.01", "Si 2.17 1.12 10.23", "Si 9.54 9.56 10.00", "Ge 6.83 1.38 9.97", "Ge 4.67 4.88 9.94", "Ge 1.19 6.83 9.83", "Si 4.20 9.55 9.83", "Ge 9.63 4.11 9.77", "Ge 6.60 6.45 9.63", "Ge 8.37 0.05 8.62", "Ge 5.52 2.88 8.59", "Si 0.16 2.88 8.54", "Ge 2.78 5.56 8.48", "Ge 10.91 8.30 8.48", "Si 5.61 8.28 8.47", "Si 2.79 10.84 8.45", "Si 8.27 5.42 8.32", "Si 9.81 1.42 7.26", "Ge 4.10 1.39 7.16", "Si 1.29 9.66 7.13", "Ge 6.98 9.71 7.12", "Ge 4.13 7.01 7.08", "Si 1.44 4.16 7.05", "Si 6.89 4.09 7.04", "Ge 9.63 6.86 7.01"]}, "run_times": ["r²SCAN+rVV10 relaxation of the starting surface in our DFT code, with other functionals' single points (80 atoms): 508 s on 16 vCPUs (AMD EPYC).", "r²SCAN+rVV10 relaxations of a gas in our DFT code, with other functionals' single points, 10 runs (1 to 3 atoms): 29 to 800 s each on 8 vCPUs (AMD EPYC).", "relaxations with the treatment undone, on the learned potential PET-MAD-S (1.6): 32 s on 16 vCPUs (Intel Xeon 6975P-C).", "r²SCAN+rVV10 relaxations of the surfaces that products leave behind, in our DFT code, with other functionals' single points, 2 runs (78 atoms): 1,415 to 5,459 s each on 16 vCPUs (AMD EPYC).", "HSE06 single points in our DFT code, from r²SCAN+rVV10's states (80 atoms): 94 s on one H200.", "HSE06 single points in our DFT code, from r²SCAN+rVV10's states, 2 runs (78 to 88 atoms): 52 to 152 s each on one H100.", "basin hopping on the learned potentials PET-MAD-XS and PET-MAD-S (1.6), 4 runs (88 atoms): 1,240 to 3,105 s each on 16 vCPUs (AMD EPYC).", "random changes to structures, with no calculation: 7 s on 4 vCPUs (AMD EPYC).", "relaxations with a learned potential, and not DFT, 3 runs (88 atoms): 1 to 23 s each on one shared H100.", "r²SCAN+rVV10 relaxations of a coverage's candidates in our DFT code, with other functionals' single points, 2 runs (88 atoms): 1,487 to 1,690 s each on 16 vCPUs (AMD EPYC, Intel Xeon 6975P-C).", "r²SCAN+rVV10 relaxations of the surfaces that products leave behind, in our DFT code, with other functionals' single points (86 atoms): 3,296 s on 32 vCPUs (AMD EPYC).", "a look for atoms to remove, on the learned potential PET-MAD-S (1.6): 150 s on 32 vCPUs (AMD EPYC 9755)."]}